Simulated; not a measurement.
{"formula": "NaBi(CO3)2", "space_group": "Pmc2_1", "property": "refractive index and optical absorption", "method": {"name": "r²SCAN by independent particles, moved to HSE06's gap, without excitons, local fields, phonons or spin–orbit coupling", "program": "dft", "known_error": "In our tests on 54 crystals with direct gaps over 1.2 eV, it missed the refractive index measured below the gap by 3% on average, while Abbe numbers were about a quarter too high, and absorption near the edge was often only half the measured."}, "notes": ["Local fields, which are strong in a molecule or a molecular ion, would lower the index most along its bonds, and can halve the birefringence, though they hardly changed a carbonate's. If p, d or f levels of Bi form a band edge, spin–orbit coupling mixes them, which can brighten a weak or forbidden transition, though not one that parity forbids, and can shrink the spread between polarisations.", "The onsets share the error of HSE06's gap. In our tests on 56 compounds of Tl, Pb or Bi, HSE06 without spin–orbit coupling missed the measured gap by 0.5 eV on average, and was usually too wide.", "Coordinates of k are in the reciprocal axes of the conventional cell.", "The remaining notes are on the crystal's structure and ground state.", "With spin–orbit coupling a gap in r²SCAN is usually too narrow, so it needn't be nearer the real one than the gap without."], "caution": "Some of these results are doubtful; see the notes after them.", "structure": {"cell": {"a": 5.161, "b": 6.532, "c": 7.002}, "sites": [["Na", "2a", 0, 0.0479, 0], ["Bi", "2b", 0.5, 0.3537, 0.3304], ["C", "2a", 0, 0.4827, 0.9716], ["C", "2b", 0.5, 0.0743, 0.7145], ["O", "2a", 0, 0.3365, 0.4006], ["O", "2b", 0.5, 0.2537, 0.6349], ["O", "4c", 0.2183, 0.3921, 0.0016], ["O", "4c", 0.288, 0.0165, 0.2545]], "relaxed_in": "r²SCAN", "starting_structure": "a guess, made by putting other elements into another crystal's structure, and relaxing or resizing it with learned potentials"}, "values": {"refractive_index_at_long_wavelengths": 1.85, "electronic_permittivity": 3.41, "refractive_index_at_589_nm": 1.88, "refractive_index_at_589_nm_by_polarisation": {"along a": 1.96, "along b": 1.91, "along c": 1.77}, "birefringence_at_long_wavelengths": 0.175, "birefringence_at_589_nm": 0.189, "abbe_number": 35, "onset_of_direct_absorption_at_1_per_μm_eV": 5.75, "onset_above_band_gap_eV": 0.25, "onset_of_direct_absorption_at_10_per_μm_eV": 6.19, "direct_absorption_at_589_nm_per_μm": 0, "efficiency_of_an_ideal_solar_cell_0.5_μm_thick_by_direct_absorption_percent": 0.0}, "ground_state": {"method": "r²SCAN", "program": "dft", "energy_above_hull_meV_per_atom": 5, "magnetic_order": "none"}, "notes_on_the_results": {"notes": ["Every transition is moved up by 1.10 eV, which makes the least direct gap 5.51 eV, as in HSE06. That is also its band gap.", "The transition across r²SCAN's least direct gap, at the zone-boundary point k = (0, 0.5, 0), is forbidden or nearly so: its Kane energy 2|p|²/m is under 0.01 eV. The first transition at that point whose mean Kane energy is 1 eV or more lies 0.88 eV higher.", "Some polarisation reaches 1 per μm at 5.67 eV, and at 6.01 eV all of them do, a spread of 0.34 eV. By axis, it is first reached at 5.67 eV along a, 5.82 eV along b and 6.01 eV along c.", "Up to 13 eV, the mean ε₂, smoothed by 0.1 eV, has peaks of 6.6 at 6.8 eV, 5.9 at 7.6 eV and 1.3 at 11.9 eV.", "Spin–orbit coupling, which is left out, narrows the least direct gap by 0.87 eV, and may move the onsets by as much.", "The remaining notes are on the crystal's structure and ground state.", "The crystal lies 5 meV per atom above another structure of this formula, one from our own calculations in space group P2_1.", "Without spin–orbit coupling, a wide gap in r²SCAN of an oxide of Bi is typically within about 10% of the measured edge of absorption."]}, "run_times": {"this_property": ["HSE06 single point with band energies (20 atoms, 36 k-points, bands at 7 k-points): 21 s on 16 vCPUs (Intel Xeon).", "r²SCAN single point with independent-particle optics (20 atoms, 72 k-points, 36-point k-mesh for the optics, 122 bands, k·p interpolation between the k-points): 77 s on 4 vCPUs (Intel Xeon).", "r²SCAN single point with independent-particle optics (20 atoms, 72 k-points, 1 k-point for the optics, 33 empty bands): 44 s on 4 vCPUs (Intel Xeon).", "Together these used 14 vCPU-minutes."]}}